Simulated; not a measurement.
{"formula": "Ca2Ir4Ge3Sb", "space_group": "P-4m2", "property": "Mössbauer parameters", "of": {"nucleus": "193Ir"}, "method": {"name": "r²SCAN", "program": "dft", "known_error": "These runs use's own PAW data, which differ from the ground state's."}, "notes": ["Spin–orbit coupling is left out, which can move the gradients at and beside Ir and Sb. In our tests it moved some heavy elements' by next to nothing, and Bi's in Bi₂Se₃ by over half."], "structure": {"cell": {"a": 4.266, "c": 10.318}, "sites": [["Ca", "2g", 0, 0.5, 0.2394], ["Ir", "1a", 0, 0, 0], ["Ir", "1b", 0.5, 0.5, 0], ["Ir", "2g", 0, 0.5, 0.6367], ["Ge", "1c", 0.5, 0.5, 0.5], ["Ge", "2g", 0, 0.5, 0.8746], ["Sb", "1d", 0, 0, 0.5]], "relaxed_in": "r²SCAN", "starting_structure": "a calculated one from the Alexandria database"}, "values": {"sites": {"Ir1": {"isomer_shift_mm_per_s": -0.5, "quadrupole_splitting_mm_per_s": 1.89, "Vzz_1e21_V_per_m2": 12.3, "asymmetry": 0, "Vzz_axis": "along c"}, "Ir2": {"isomer_shift_mm_per_s": -0.49, "quadrupole_splitting_mm_per_s": 2.01, "Vzz_1e21_V_per_m2": 13.0, "asymmetry": 0, "Vzz_axis": "along c"}, "Ir3": {"isomer_shift_mm_per_s": 0.58, "quadrupole_splitting_mm_per_s": -2.61, "Vzz_1e21_V_per_m2": -15.7, "asymmetry": 0.69, "Vzz_axis": "along c (towards a neighbouring Ge)"}}, "mean_isomer_shift_mm_per_s": 0.04}, "ground_state": {"method": "r²SCAN", "program": "dft", "energy_above_hull_meV_per_atom": 71, "magnetic_order": "none"}, "notes_on_the_results": {"notes": ["The parameters are for atoms at rest. Velocities are for the γ ray of 73 keV. The splitting has the sign of eQVzz, for the ground level's tabulated quadrupole moment Q of +751 mb (Stone, IAEA, INDC(NDS)-0833, 2021). A site's number counts its element's sites in the structure's order.", "By Löwdin's projections in the DFT code, Ir1's d orbitals hold 8.14 electrons, and dxy + dx²−y² − (dxz + dyz)/2 − dz² is −0.27, with z along the axis of Vzz; Ir2's d orbitals hold 8.14 electrons, and dxy + dx²−y² − (dxz + dyz)/2 − dz² is −0.27, with z along the axis of Vzz; Ir3's d orbitals hold 8.23 electrons, and dxy + dx²−y² − (dxz + dyz)/2 − dz² is −0.02, with z along the axis of Vzz. These counts move charge from anions to cations, so they compare only between sites with like neighbours, and to about 0.03 electron. A positive imbalance makes Vzz more positive, but uneven p orbitals, which aren't counted, often outweigh it.", "The isomer shift is against Ir metal, from the density at the nucleus by a straight line that is fitted to the measured shifts of 7 sites. So few sites make the known error itself unsure, and five of them are complex ions, which we calculated in salts of our own choice."]}, "run_times": {"this_property": ["r²SCAN single point with electric field gradients (10 atoms, 2,250 k-points): 1.7 min on 4 vCPUs (Intel Xeon).", "r²SCAN single point with electric field gradients on a coarser k-mesh as a check (10 atoms, 968 k-points): 1.9 min on 4 vCPUs (Intel Xeon).", "r²SCAN single point (10 atoms, 486 k-points): 40 s on 4 vCPUs (AMD EPYC).", "Together these used 17 vCPU-minutes."]}}